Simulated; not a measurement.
{"formula": "Sc2VAuN", "space_group": "P4/mmm", "property": "Mössbauer parameters", "of": {"nucleus": "197Au"}, "method": {"name": "r²SCAN", "program": "dft", "known_error": "Those of linear gold(I) were 11 to 38% too small, and those of square-planar gold(III) up to 1.9 mm/s off, most of all where the measured one is near zero. These runs use the DFT code's usual PAW data, as the ground state did."}, "notes": ["The hyperfine field rests on the calculated magnetic order, leaves out its orbital and dipolar parts, which can be as large, and isn't given as a value. It has hardly been tested at this nucleus, and may be several times off.", "Spin–orbit coupling is left out, which can move the gradients at and beside Au. In our tests it moved some heavy elements' by next to nothing, and Bi's in Bi₂Se₃ by over half.", "The gradients are those of the magnetic state, whose order, uneven filling of the orbitals or slight distortion can give a site a gradient or an asymmetry that the structure's symmetry forbids.", "The line was fitted to shifts from −1.47 to +2.45 mm/s, so one outside that range may be further off.", "The remaining notes are on the crystal's structure and ground state.", "r²SCAN can give a metal moments that are too large, or that the real one lacks, and can choose the wrong order."], "values": {"sites": {"Au": {"isomer_shift_mm_per_s": null, "quadrupole_splitting_mm_per_s": 1.34, "Vzz_1e21_V_per_m2": 12.4, "asymmetry": 0.3, "Vzz_axis": "along c", "contact_hyperfine_field_T": null}}}, "structure": {"cell": {"a": 4.456, "c": 3.911}, "sites": [["Sc", "2e", 0, 0.5, 0.5], ["V", "1a", 0, 0, 0], ["Au", "1c", 0.5, 0.5, 0], ["N", "1b", 0, 0, 0.5]], "relaxed_in": "r²SCAN", "starting_structure": "a calculated one from the Alexandria database"}, "ground_state": {"method": "r²SCAN", "program": "dft", "energy_above_hull_meV_per_atom": 55, "magnetic_order": "antiferromagnetic"}, "notes_on_the_results": {"notes": ["The parameters are for atoms at rest. Velocities are for the γ ray of 77.3 keV. The splitting has the sign of eQVzz, for the ground level's tabulated quadrupole moment Q of +547 mb (Stone, IAEA, INDC(NDS)-0833, 2021).", "At Au the isomer shift comes out as +5.01 mm/s.", "At Au the calculation gives a contact hyperfine field of zero.", "By Löwdin's projections in the DFT code, Au's d orbitals hold 9.56 electrons, and dxy + dx²−y² − (dxz + dyz)/2 − dz² is 0.00, with z along the axis of Vzz. These counts move charge from anions to cations, so they compare only between sites with like neighbours, and to about 0.03 electron. A positive imbalance makes Vzz more positive, but uneven p orbitals, which aren't counted, often outweigh it.", "The isomer shift is against a source in Pt, from the density at the nucleus by a straight line that is fitted to the measured shifts of 12 sites. It misses those by nearly a fifth of their range, so the shift isn't given as a value."]}, "run_times": {"this_property": ["r²SCAN single point with electric field gradients (10 atoms, 2,548 k-points, spin-polarised): 52 s on 16 vCPUs (Intel Xeon).", "r²SCAN single point with electric field gradients on a coarser k-mesh as a check (10 atoms, 1,120 k-points, spin-polarised): 60 s on 16 vCPUs (Intel Xeon).", "r²SCAN single point (10 atoms, 576 k-points, spin-polarised): 17 s on 16 vCPUs (AMD EPYC).", "Together these used 34 vCPU-minutes."]}}